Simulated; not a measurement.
{"formula": "Sr4Bi2O", "space_group": "I4mm", "property": "effective masses", "method": {"name": "r²SCAN+rVV10 without spin–orbit coupling or phonons, as the bare bands' conductivity masses, averaged over each edge's carriers at 300 K", "program": "The DFT code and BoltzTraP2 26.3.1", "known_error": "Without spin–orbit coupling, masses in compounds of Tl, Pb, Bi, Po or At can be far off, and in our tests on two lead chalcogenides were about four times the measured ones or more."}, "notes": ["A carrier's mass is the harmonic mean over directions.", "The distance to the next band is the least at one k-point, among the states within 0.1 eV of the edge.", "Spin–orbit coupling on its heavy atoms can change the masses markedly.", "Coordinates of k are in the reciprocal axes of the conventional cell.", "The remaining notes are on the crystal's structure and ground state.", "Without spin–orbit coupling, the gap in r²SCAN+rVV10 of a compound of Pb, Bi or Po can be far wider than the real one, as it is in PbTe and Bi₂Te₃.", "With spin–orbit coupling a gap in r²SCAN+rVV10 is usually too narrow, so it needn't be nearer the real one than the gap without."], "structure": {"cell": {"a": 4.995, "c": 17.521}, "sites": [["Sr", "2a", 0, 0, 0], ["Sr", "2a", 0, 0, 0.3353], ["Sr", "4b", 0, 0.5, 0.1631], ["Bi", "2a", 0, 0, 0.5253], ["Bi", "2a", 0, 0, 0.8028], ["O", "2a", 0, 0, 0.1549]], "relaxed_in": "r²SCAN+rVV10", "starting_structure": "a calculated one from the Materials Project"}, "values": {"electron_mass_mₑ": 0.26, "electron_masses_by_direction_mₑ": {"in the ab plane": 0.19, "along c": 0.91}, "electron_density_of_states_mass_mₑ": 0.3, "effective_density_of_conduction_states_at_300_K_per_cm3": 4.2e+18, "conduction_bottom_at": "zone-boundary point k = (0, 0, 1)", "distance_to_the_next_conduction_band_eV": 0.27, "hole_mass_mₑ": 0.39, "hole_masses_by_direction_mₑ": {"in the ab plane": 0.29, "along c": 1.6}, "hole_density_of_states_mass_mₑ": 0.84, "effective_density_of_valence_states_at_300_K_per_cm3": 1.9e+19, "valence_top_at": "Γ", "distance_to_the_next_valence_band_eV": 0.0}, "ground_state": {"method": "r²SCAN+rVV10", "program": "dft", "energy_above_hull_meV_per_atom": 0, "magnetic_order": "none"}, "notes_on_the_results": {"notes": ["Two bands meet at the valence top."]}, "run_times": {"this_property": ["r²SCAN+rVV10 single point with band energies, 2 runs (7 atoms, 75 k-points): 11 s (bands at 30 k-points) and 19 s (bands at 71 k-points) on 4 vCPUs (AMD EPYC).", "r²SCAN+rVV10 single point with band energies, 4 runs (7 atoms, 75 k-points): from 10 s (bands at 111 k-points) to 12 s (bands at 237 k-points) on 16 vCPUs (AMD EPYC), summing to 43 s.", "BoltzTraP2, band interpolation and Boltzmann transport (7 atoms, 5 bands, 425 irreducible k-points): 12 s on 4 vCPUs (AMD EPYC).", "Together these used 14 vCPU-minutes."]}}